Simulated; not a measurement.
{"formula": "Pt2Ge3", "space_group": "Pnma", "property": "pair of antisites", "of": {"defect": "Ge and Pt on each other's sites", "charge": 0}, "method": {"name": "r²SCAN supercell, relaxed in a fixed cell", "program": "our DFT code", "known_error": "It wasn't checked against measurement; in seven tests a larger cell changed it by up to 0.34 eV, and may change it by more where the two atoms aren't neighbours or leave their sites."}, "notes": ["Two nearby atoms of unlike elements, from among Ge and Pt, were exchanged in a supercell of 80 atoms that repeats every 9.3 Å, and all atoms were relaxed in the fixed cell.", "An element's sites are numbered in the order in which the structure lists them.", "The values leave out spin–orbit coupling."], "values": {"energy_to_exchange_two_nearby_atoms_eV": 2.72}, "structure": {"cell": {"a": 16.414, "b": 3.452, "c": 6.212}, "sites": [["Pt", "4c", 0.0067, 0.25, 0.1964], ["Pt", "4c", 0.3295, 0.25, 0.2077], ["Ge", "4c", 0.0707, 0.25, 0.5621], ["Ge", "4c", 0.2682, 0.25, 0.8401], ["Ge", "4c", 0.3883, 0.25, 0.5885]], "relaxed_in": "r²SCAN", "starting_structure": "a calculated one from the Materials Project"}, "ground_state": {"method": "r²SCAN", "program": "our DFT code", "energy_above_hull_meV_per_atom": 0, "magnetic_order": "none"}, "notes_on_the_results": {"notes": ["The cheapest pair that stays exchanged is Ge1–Pt1 (2.50 Å), whose exchange takes 2.72 eV.", "The mean distance to the atoms that were nearest to each site goes from 2.57 to 2.79 Å with Pt on Ge1's site (1 Ge and 4 Pt, which end at 2.40 to 2.95 Å) and from 2.57 to 2.73 Å with Ge on Pt1's site (1 Pt and 5 Ge, which end at 2.40 to 3.11 Å). The distances that shorten by 0.4 Å or more, to under 3.6 Å, are 2 Ge–Pt from 2.99 to 2.51 Å and 1 Ge–Ge from 4.08 to 3.49 Å. One Ge atom moves by 0.7 Å.", "The swap is set against the supercell relaxed without it, which lies 0.05 eV under the undistorted crystal. A learned potential (PET-OMat) gave DFT its first guesses. It finds the crystal itself ready to distort, as DFT does, so it didn't look for other minima, and one may be lower. Also relaxed: Ge1–Pt2 (2.55 Å), 0.14 eV higher; Ge1–Pt1 (2.62 Å), 0.16 eV higher; Ge3–Pt1 (2.63 Å), 0.21 eV higher; Ge2–Pt2 (2.49 Å), 0.25 eV higher; Ge3–Pt2 (2.56 Å), 0.29 eV higher; Ge2–Pt1 (4.17 Å), 0.80 eV higher. Part of that comparison is only on the relaxation's coarser k-points. Ge3–Pt1 (2.53 Å) doesn't count, since on relaxing one of the two atoms goes back to its own site.", "The remaining notes are on the crystal's structure and ground state.", "An estimate puts this formula's other structure higher. It rests on a stored DFT result in ABINIT's r²SCAN, shifted by a fit to the scale of our DFT code's r²SCAN. Only the shift depends on a structure that a learned potential relaxed."]}, "run_times": {"this_property": ["The learned potential PET-OMat, relaxations of a supercell with an antisite pair (80 atoms, 8 defect positions): 58 s on 16 vCPUs (Intel Xeon).", "Our DFT code, r²SCAN relaxation in a fixed cell, 9 runs (80 atoms, 16 k-points): from 2.1 min (6 steps) to 8.0 min (13 steps) on 16 vCPUs (AMD EPYC), summing to 30 min.", "Our DFT code, r²SCAN single point, 21 runs: from 31 s (20 atoms, 400 k-points) to 8.4 min (80 atoms, 100 k-points) on 16 vCPUs (AMD EPYC), summing to 80 min.", "Our DFT code, r²SCAN single point (20 atoms, 64 k-points): 30 s on 4 vCPUs (AMD EPYC).", "Together these used 30 vCPU-hours.", "Its runs, timed or not, include those on the perfect crystal."]}}